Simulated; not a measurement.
{"formula": "CuMgV2O7", "space_group": "P2/c", "property": "Bader charges", "method": {"name": "r²SCAN+U (U = 3 eV on Cu and 1 eV on V), with Bader's analysis of the density", "program": "our DFT code", "known_error": "In our tests on over 100 crystals, our DFT code's and VASP's mean charges of an element differed by 0.01 e in the median, and by about 0.3 e at most, in perchlorates, where our DFT code's match a calculation with all the electrons."}, "notes": ["Sites are numbered by element in the order of the structure's list, and are given only where an element's atoms differ by 0.05 e or more.", "A Bader charge is not an oxidation state: in a salt it's usually smaller, and in an alloy it also counts how the atoms share the space.", "Our own script averages the atoms' charges, and gives any maximum of the density on a bond between two like atoms of a non-metal or metalloid to those atoms.", "The remaining notes are on the crystal's structure and ground state.", "In our tests on ten oxides and oxychlorides of divalent Cu, the gap in r²SCAN with a U missed measured ones by 0.4 eV on average, and was from 1.0 too narrow to 0.4 too wide.", "r²SCAN+U can choose the wrong magnetic order, or give one to a crystal that really has none."], "caution": "The crystal's structure or ground state is in some doubt; see the notes after the results.", "structure": {"cell": {"a": 9.677, "b": 8.33, "c": 10.193, "beta": 96.56}, "sites": [["Cu", "2e", 0, 0.0617, 0.25], ["Cu", "4g", 0.296, 0.4292, 0.9088], ["Mg", "2e", 0, 0.428, 0.25], ["Mg", "4g", 0.3513, 0.0673, 0.9198], ["V", "4g", -0.0128, 0.2227, 0.5449], ["V", "4g", 0.3292, 0.284, 0.2096], ["V", "4g", 0.333, 0.2407, 0.624], ["O", "2f", 0.5, 0.3567, 0.25], ["O", "4g", -0.0457, 0.401, 0.6065], ["O", "4g", 0.0257, 0.2325, 0.1261], ["O", "4g", 0.1044, 0.076, 0.885], ["O", "4g", 0.1605, 0.1713, 0.5939], ["O", "4g", 0.2221, 0.4249, 0.2685], ["O", "4g", 0.3061, 0.2555, 0.0397], ["O", "4g", 0.3153, 0.1106, 0.2845], ["O", "4g", 0.3566, 0.2638, 0.7933], ["O", "4g", 0.3473, 0.4104, 0.5407], ["O", "4g", 0.4287, 0.0912, 0.5682]], "relaxed_in": "r²SCAN+U (U = 3 eV on Cu and 1 eV on V)", "starting_structure": "a calculated one from the Materials Project"}, "values": {"mean_charges_e": {"Cu": 1.3, "Mg": 1.78, "V": 2.32, "O": -1.1}, "charges_of_unlike_sites_e": {"O1": -1.05, "O2": -1.07, "O3": -1.15, "O4": -1.1, "O5": -1.06, "O6": -1.12, "O7": -1.16, "O8": -1.05, "O9": -1.15, "O10": -1.01, "O11": -1.17}, "mean_basin_volumes_Å3": {"Cu": 10.6, "Mg": 4.9, "V": 7.3, "O": 15.1}}, "ground_state": {"method": "r²SCAN+U", "program": "our DFT code", "energy_above_hull_meV_per_atom": 10, "magnetic_order": "antiferromagnetic"}, "notes_on_the_results": {"notes": ["The remaining notes are on the crystal's structure and ground state.", "The crystal's relaxation moved far from the starting structure."]}, "run_times": {"this_property": ["Our DFT code, r²SCAN+U single point with Bader charges (66 atoms, 54 k-points, spin-polarised): 4.8 min on 16 vCPUs (AMD EPYC)."]}}